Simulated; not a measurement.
{"formula": "Sr2PdAl", "space_group": "R3m", "property": "surface energy and work function", "of": {"face": "(0 0 0 1)", "terminations": ["Sr, with PdAl at 2.16 Å beneath it as cut", "Sr, with PdAl at 2.19 Å beneath it as cut"]}, "method": {"name": "r²SCAN+rVV10 on a slab", "program": "dft", "known_error": "In our r²SCAN tests, work functions were 0.2 eV too low on average and up to 0.7 (37 faces of 16 crystals), and five elements' mean surface energies within 21% of measurement; compounds' are untested."}, "notes": ["The slab was started in the crystal's magnetic order, and no other was tried at the face.", "The surface stress is rough: in our test on one face of a metal, it went from 0.8 to 1.9 N/m with the mesh and the thickness.", "Layers, chains or molecules can stay where the learned potential left them, with forces under the limit, so the outer atoms' moves are unsure.", "The cut breaks no bond between nearest neighbours.", "The slab's two sides differ, so its energy and stress are their means, and any pair of numbers is in the order of the terminations.", "The slab is bare and stoichiometric. A learned potential (PET-OMat) chose its cut and starting positions, from which r²SCAN+rVV10 relaxed it, with its middle held. A reconstruction may have been missed, and no other thickness was tried."], "caution": "The crystal's structure or ground state is in some doubt; see the notes after the results.", "values": {"mean_surface_energy_J_per_m2": 0.35, "cleavage_energy_meV_per_A2": 43.2, "work_function_eV": [2.83, 2.82], "mean_tensile_surface_stress_averaged_over_directions_N_per_m": -0.6, "outer_atoms_move_out_from_slab_middle_A": [{"Sr": -0.09}, {"Sr": -0.1}]}, "structure": {"cell": {"a": 4.374, "c": 24.44}, "sites": [["Sr", "3a", 0, 0, 0], ["Sr", "3a", 0, 0, 0.1778], ["Pd", "3a", 0, 0, 0.4207], ["Al", "3a", 0, 0, 0.7559]], "relaxed_in": "r²SCAN+rVV10", "starting_structure": "a calculated one from the Alexandria database", "slab": {"atoms": 8, "thickness_A": 16.3, "surface_cell": {"a": 4.37, "b": 4.37, "gamma": 120.0}}}, "ground_state": {"method": "r²SCAN+rVV10", "program": "dft", "energy_above_hull_meV_per_atom": 33, "magnetic_order": "none"}, "notes_on_the_results": {"notes": ["The remaining notes are on the crystal's structure and ground state.", "No moments are counted, by the atomic spheres and the net moment, but the run that gives the ground state's energy is spin-polarised, which the real crystal may not be. Its spin density's absolute value adds up to 0.16 μB per atom. Other results here may be for a state without spin."]}, "run_times": {"this_property": ["The learned potential PET-OMat, first guess at the structure, which DFT may not use (4 atoms): 7 s on 4 vCPUs (AMD EPYC).", "The learned potential PET-OMat, screening and relaxations of candidate slabs (at most 96 atoms, 12 faces): 45 s on 16 vCPUs (Intel Xeon).", "r²SCAN+rVV10 relaxation in a fixed cell (8 atoms, 81 k-points, spin-polarised, cell with vacuum, 4 steps): 42 s on 16 vCPUs (Intel Xeon).", "r²SCAN+rVV10 single point, 2 runs (spin-polarised): 32 s (8 atoms, 169 k-points, cell with vacuum) and 68 s (4 atoms, 1,352 k-points) on 16 vCPUs (Intel Xeon).", "Together these used 50 vCPU-minutes."]}}